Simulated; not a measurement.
{"material": "amorphous Ti₀.₆La₀.₄O₁.₁N₀.₄₇ on GaN", "family": "amorphous insulators on GaN and silicon carbide", "design": {"channel": "GaN", "host": "Ti", "guest": "La", "share": 0.4, "nitrogen": 0.3}, "what": "one cell of amorphous Ti₀.₆La₀.₄O₁.₁N₀.₄₇", "formula": "La16Ti24N18O45", "method": "Quenched from the melt with the learned potential PET-MAD, which also gave the vibrations, and relaxed with its cell in r²SCAN (our DFT code). The gap with vibrations is from one snapshot, so its difference from the gap at rest is noisy. A gap is at Γ. It passes over one filled level for every 20 anions, and up to as many empty ones that are spread over fewer than ten atoms. The optical permittivity is from r²SCAN in VASP.", "check_against_measurements": {"summary": "Barriers for holes were compared with 18 photoemission values from three groups, mostly of simple oxides on GaN. A change of insulator within one group's values was 0.63 eV off, against 1.03 eV for predicting no change, but among the metal oxides alone it was hardly better than predicting no change. Barriers for electrons failed the same check (1.6 eV off, no better than no change), and oxynitrides, the interface's own dipole and the other properties are unchecked.", "properties": {"barrier for holes": {"bar": "missed, with an error in a change of 0.63 eV, where 0.5 was allowed and predicting no change gives 1.03", "least_change_taken_as_resolved": "0.65 eV"}}, "failed": {"barrier for electrons": "an error in a change of 1.63 eV, against a bar of 0.50 and 1.60 for predicting no change"}}, "known_limit": "Against 12 measured cases on GaN and SiC, ten of this method's conduction edges were within about 0.8 eV, as often high as low. MgO's was about 3 eV too low, and that of an oxide of Al and Ti 1.5 eV too high. So a change in the barrier for electrons between insulators was no better than predicting none.", "caveats": ["By our own rule, a cell is partly crystallised if its cations' strongest Bragg peak is over half a perfect crystal's. Glassy ones have 0.15 to 0.4 of it, and some lie between.", "The hybrid's gaps of these glasses can miss those of real films by about 2 eV either way. Silica's is 9.9 eV against a measured 8.9 (Afanas'ev and Stesmans, 2000), and MgO's barriers on GaN are 2.3 eV for holes and 0.1 for electrons, against a measured 1.2 and 2.8 (Supardan and colleagues, 2019)."], "quench_ps": 13.8, "partly_crystallised": false, "density_g_cm3": 4.904, "optical_permittivity_zz": 5.382, "gap_ev": {"r2scan": 2.698, "hse06": 3.624, "dielectric_dependent_pbe0": 3.851, "dielectric_dependent_pbe0_with_vibrations": 3.727}, "cations": {"La": {"anions_around": 7.188, "median_bond_angstrom": 2.522}, "Ti": {"anions_around": 5.208, "median_bond_angstrom": 1.952}}, "largest_force_left_ev_angstrom": 0.144, "structure_from_learned_potential": {"lattice_angstrom": [[11.423, 0.0, 0.0], [0.0, 11.423, 0.0], [0.0, 0.0, 11.423]], "sites_fractional": [["La", 0.4045, 0.1666, 0.0781], ["La", 0.2347, 0.6944, 0.3535], ["N", 0.9859, 0.5435, 0.9807], ["Ti", 0.0055, 0.0114, 0.789], ["O", 0.2228, 0.1915, 0.984], ["O", 0.4193, 0.6064, 0.3356], ["O", 0.7787, 0.2143, 0.9574], ["Ti", 0.45, 0.6001, 0.1832], ["O", 0.7252, 0.4659, 0.0141], ["N", 0.7878, 0.1672, 0.3097], ["La", 0.9956, 0.3892, 0.3301], ["O", 0.6584, 0.4792, 0.638], ["Ti", 0.92, 0.6748, 0.214], ["O", 0.4151, 0.3974, 0.4923], ["Ti", 0.2616, 0.4473, 0.5134], ["La", 0.2345, 0.0447, 0.3651], ["Ti", 0.1192, 0.4467, 0.9861], ["Ti", 0.6277, 0.9356, 0.1099], ["O", 0.5937, 0.7422, 0.4355], ["N", 0.9214, 0.8849, 0.8842], ["La", 0.0129, 0.5169, 0.6864], ["O", 0.8172, 0.706, 0.3528], ["Ti", 0.9958, 0.7001, 0.9294], ["O", 0.7292, 0.239, 0.5463], ["N", 0.5435, 0.786, 0.1111], ["Ti", 0.4086, 0.0794, 0.6052], ["O", 0.0137, 0.7431, 0.0886], ["O", 0.4235, 0.4302, 0.165], ["N", 0.1551, 0.3609, 0.6148], ["N", 0.1476, 0.371, 0.1338], ["O", 0.8844, 0.6522, 0.8061], ["La", 0.0563, 0.9395, 0.0898], ["O", 0.9018, 0.4536, 0.5171], ["Ti", 0.8077, 0.0233, 0.941], ["O", 0.0366, 0.6767, 0.3237], ["Ti", 0.8424, 0.153, 0.4626], ["Ti", 0.3789, 0.8519, 0.1446], ["Ti", 0.9073, 0.248, 0.845], ["O", 0.8165, 0.993, 0.4596], ["O", 0.4966, 0.0088, 0.152], ["N", 0.1975, 0.4522, 0.359], ["Ti", 0.6516, 0.6752, 0.0567], ["Ti", 0.3045, 0.9642, 0.9017], ["N", 0.272, 0.6027, 0.559], ["O", 0.4617, 0.0904, 0.4554], ["O", 0.3767, 0.9227, 0.6189], ["Ti", 0.8864, 0.8033, 0.7267], ["O", 0.9105, 0.2915, 0.1419], ["O", 0.16, 0.8684, 0.4608], ["O", 0.1314, 0.6986, 0.8502], ["O", 0.5097, 0.6419, 0.7505], ["O", 0.3344, 0.2318, 0.2734], ["La", 0.6149, 0.9331, 0.4872], ["O", 0.6802, 0.722, 0.9078], ["La", 0.2573, 0.2641, 0.7959], ["Ti", 0.7519, 0.4022, 0.5379], ["O", 0.5214, 0.5626, 0.0087], ["O", 0.2427, 0.4543, 0.8791], ["O", 0.6612, 0.4324, 0.4158], ["Ti", 0.275, 0.3798, 0.2378], ["O", 0.6205, 0.5941, 0.2126], ["N", 0.0256, 0.3281, 0.933], ["La", 0.9575, 0.8268, 0.4595], ["N", 0.2763, 0.9503, 0.0585], ["O", 0.9532, 0.9176, 0.2688], ["O", 0.1108, 0.1171, 0.1924], ["N", 0.3248, 0.692, 0.1268], ["O", 0.4148, 0.0786, 0.8841], ["La", 0.6035, 0.1726, 0.8031], ["Ti", 0.6747, 0.7323, 0.2949], ["Ti", 0.0844, 0.214, 0.0654], ["Ti", 0.8125, 0.9959, 0.2753], ["O", 0.5097, 0.3172, 0.9449], ["N", 0.6157, 0.2729, 0.1591], ["O", 0.8495, 0.3692, 0.7623], ["O", 0.7786, 0.74, 0.1334], ["N", 0.7877, 0.0336, 0.114], ["N", 0.8921, 0.5168, 0.2017], ["O", 0.744, 0.822, 0.6597], ["O", 0.3331, 0.8801, 0.2937], ["N", 0.991, 0.9237, 0.6612], ["La", 0.5674, 0.848, 0.7875], ["La", 0.6977, 0.5452, 0.8163], ["La", 0.5039, 0.5814, 0.5358], ["Ti", 0.0993, 0.2105, 0.5862], ["N", 0.6532, 0.9811, 0.9348], ["O", 0.4282, 0.2156, 0.6951], ["O", 0.0431, 0.1815, 0.7397], ["O", 0.8428, 0.0946, 0.7889], ["N", 0.0001, 0.1982, 0.4595], ["O", 0.5685, 0.0318, 0.667], ["La", 0.3562, 0.6269, 0.8955], ["La", 0.1981, 0.8204, 0.6598], ["N", 0.6763, 0.9053, 0.2812], ["O", 0.9927, 0.1005, 0.9741], ["La", 0.5413, 0.2784, 0.3702], ["Ti", 0.5728, 0.3995, 0.0625], ["Ti", 0.8824, 0.4407, 0.0635], ["Ti", 0.767, 0.2042, 0.1404], ["O", 0.9947, 0.7042, 0.6216], ["O", 0.2378, 0.121, 0.5664], ["O", 0.3645, 0.8255, 0.8488], ["O", 0.1701, 0.981, 0.8141]]}, "structure_after_r2scan": {"lattice_angstrom": [[10.933, 0.213, 0.034], [0.213, 11.434, 0.175], [0.034, 0.175, 11.773]], "sites_fractional": [["La", 0.4205, 0.1856, 0.0714], ["La", 0.2378, 0.6852, 0.3514], ["N", 0.0592, 0.5506, 0.9978], ["Ti", 0.9953, 0.0207, 0.787], ["O", 0.2216, 0.243, 0.0067], ["O", 0.4083, 0.4707, 0.2922], ["O", 0.7606, 0.223, 0.9682], ["Ti", 0.441, 0.5476, 0.1593], ["O", 0.7795, 0.4572, 0.9809], ["N", 0.7482, 0.1625, 0.3098], ["La", 0.9656, 0.4348, 0.3546], ["O", 0.662, 0.4739, 0.6273], ["Ti", 0.9104, 0.6963, 0.216], ["O", 0.4382, 0.4031, 0.5103], ["Ti", 0.2699, 0.4345, 0.5114], ["La", 0.2501, 0.0354, 0.3656], ["Ti", 0.1747, 0.4259, 0.0007], ["Ti", 0.6215, 0.9277, 0.0993], ["O", 0.5572, 0.7298, 0.438], ["N", 0.927, 0.895, 0.8814], ["La", 0.0838, 0.5366, 0.7052], ["O", 0.8009, 0.6983, 0.3613], ["Ti", 0.0266, 0.6975, 0.9364], ["O", 0.7204, 0.2142, 0.5777], ["N", 0.5276, 0.7973, 0.0379], ["Ti", 0.4061, 0.0889, 0.5943], ["O", 0.0005, 0.7508, 0.0885], ["O", 0.3279, 0.4371, 0.0895], ["N", 0.1711, 0.3539, 0.6204], ["N", 0.103, 0.3756, 0.1575], ["O", 0.924, 0.6514, 0.818], ["La", 0.0359, 0.9462, 0.0978], ["O", 0.9183, 0.4745, 0.5777], ["Ti", 0.7997, 0.0447, 0.9539], ["O", 0.0325, 0.6665, 0.3274], ["Ti", 0.8192, 0.1642, 0.4593], ["Ti", 0.37, 0.8413, 0.131], ["Ti", 0.9111, 0.2582, 0.8628], ["O", 0.8087, 0.9967, 0.456], ["O", 0.476, 0.9965, 0.1388], ["N", 0.1839, 0.4406, 0.3721], ["Ti", 0.647, 0.6778, 0.0567], ["Ti", 0.2999, 0.9579, 0.8937], ["N", 0.2672, 0.5908, 0.5581], ["O", 0.4727, 0.1173, 0.4566], ["O", 0.3795, 0.9272, 0.5555], ["Ti", 0.9051, 0.8065, 0.735], ["O", 0.9001, 0.2906, 0.1448], ["O", 0.1511, 0.8637, 0.4499], ["O", 0.1604, 0.7102, 0.8429], ["O", 0.5219, 0.6383, 0.7667], ["O", 0.3404, 0.2367, 0.2646], ["La", 0.5983, 0.9203, 0.5005], ["O", 0.7119, 0.7042, 0.9181], ["La", 0.2522, 0.2485, 0.8031], ["Ti", 0.7884, 0.3816, 0.5809], ["O", 0.5461, 0.5348, 0.0169], ["O", 0.2533, 0.4571, 0.8568], ["O", 0.76, 0.3726, 0.4262], ["Ti", 0.2585, 0.3798, 0.2425], ["O", 0.5898, 0.6166, 0.215], ["N", 0.0212, 0.3466, 0.9338], ["La", 0.9461, 0.8191, 0.4657], ["N", 0.2498, 0.903, 0.0355], ["O", 0.9293, 0.8958, 0.271], ["O", 0.1157, 0.1087, 0.1937], ["N", 0.3374, 0.675, 0.1448], ["O", 0.3876, 0.0882, 0.8957], ["La", 0.6226, 0.1883, 0.7656], ["Ti", 0.652, 0.7325, 0.306], ["Ti", 0.0708, 0.2236, 0.0892], ["Ti", 0.7844, 0.9891, 0.2849], ["O", 0.5265, 0.3101, 0.9144], ["N", 0.608, 0.2969, 0.1454], ["O", 0.8109, 0.344, 0.758], ["O", 0.7467, 0.7684, 0.1447], ["N", 0.7832, 0.0323, 0.1221], ["N", 0.882, 0.5451, 0.1845], ["O", 0.7529, 0.8028, 0.6714], ["O", 0.3178, 0.8701, 0.2776], ["N", 0.9842, 0.9388, 0.6609], ["La", 0.5894, 0.8493, 0.8157], ["La", 0.737, 0.5514, 0.7972], ["La", 0.4924, 0.5884, 0.5751], ["Ti", 0.0893, 0.2189, 0.5895], ["N", 0.6457, 0.9949, 0.9446], ["O", 0.4195, 0.2137, 0.6866], ["O", 0.0357, 0.1948, 0.7429], ["O", 0.8341, 0.1043, 0.802], ["N", 0.9738, 0.2259, 0.4734], ["O", 0.5527, 0.0185, 0.6729], ["La", 0.3623, 0.6357, 0.9014], ["La", 0.2042, 0.8475, 0.6479], ["N", 0.6436, 0.9039, 0.2917], ["O", 0.9866, 0.119, 0.9806], ["La", 0.5479, 0.3024, 0.3679], ["Ti", 0.6313, 0.3758, 0.0087], ["Ti", 0.9294, 0.4495, 0.0676], ["Ti", 0.7614, 0.2041, 0.1534], ["O", 0.0209, 0.7218, 0.6319], ["O", 0.2246, 0.1137, 0.5614], ["O", 0.3713, 0.8384, 0.8118], ["O", 0.1744, 0.0043, 0.8003]]}, "run_times": ["r²SCAN and HSE06 on the channel's crystal in our DFT code (4 atoms): 11 s on 16 vCPUs (Intel Xeon).", "melt, quench and vibrations of the glass with PET-MAD, 6 runs (103 atoms): 1,806 to 2,824 s each on 4 vCPUs (AMD EPYC).", "r²SCAN relaxation of the glass in our DFT code, 6 runs (103 atoms): 212 to 596 s each on 16 vCPUs (AMD EPYC, Intel Xeon).", "levels of the glass in our DFT code, once with HSE06 and twice with dielectric-dependent PBE0, 6 runs (103 atoms): 296 to 743 s each on 16 vCPUs (AMD EPYC, Intel Xeon).", "melt and quench of the insulator on the channel with PET-MAD, 10 runs (286 atoms): 671 to 1,709 s each on 16 vCPUs (AMD EPYC, Intel Xeon).", "r²SCAN relaxation of the stack in our DFT code, 10 runs (376 atoms): 395 to 1,137 s each on 16 vCPUs (AMD EPYC, Intel Xeon)."]}